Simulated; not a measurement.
{"formula": "Rb2CdCl4", "space_group": "I4/mmm", "property": "point defect", "of": {"defect": "interstitial Rb"}, "method": {"name": "HSE06 supercell at one k-point, with the atoms held where r²SCAN+rVV10 left them after a search in PBEsol, and corrected for its size", "program": "VASP 6.6.1, with our DFT code for the band gap and the permittivities, and pydefect 0.10.1 for the correction"}, "notes": ["Charges from +1 to −1 were calculated, in a supercell of 56 atoms whose images lie 10.3 Å apart. There, at one mean-value k-point, away from Γ, VASP relaxed six defect structures with PBEsol, and then, with r²SCAN+rVV10, the best at each charge that the defect held. A relaxation stops, often at its first step in the second functional, once it is predicted to gain under 4 meV more in the first or 8 meV in the second, and that gain is counted. One that runs out of steps may have up to 50 meV left. The size correction (after Kumagai and Oba) uses a static permittivity of 5.1 to 11.2 by axis.", "Only its likeliest places were calculated, so a lower one may have been missed. Only the nearest neighbours are listed, so longer bonds may be left out.", "The remaining notes are on the crystal's structure and ground state.", "The gap of a halide in r²SCAN+rVV10 is typically 25 to 35% too narrow, by our tests."], "caution": "Some of these results are doubtful; see the notes after them.", "values": {"host_band_gap_eV": 4.58, "stable_charges": [1, 0], "further_charges_may_be_stable": true, "transition_levels": [{"charges": "+1/0", "above_valence_band_eV": null, "below_conduction_band_eV": null}]}, "structure": {"cell": {"a": 5.17, "c": 16.116}, "sites": [["Rb", "4e", 0, 0, 0.3605], ["Cd", "2a", 0, 0, 0], ["Cl", "4c", 0, 0.5, 0], ["Cl", "4e", 0, 0, 0.1613]], "relaxed_in": "r²SCAN+rVV10", "starting_structure": "a calculated one from the Materials Project"}, "ground_state": {"method": "r²SCAN+rVV10", "program": "our DFT code", "energy_above_hull_meV_per_atom": 16, "magnetic_order": "none"}, "notes_on_the_results": {"notes": ["VASP then ran HSE06 on two of the defect's structures and on the perfect cell, with the atoms held. Those are the states that were stable in r²SCAN or might become so, and the hybrid hasn't tested any other charge. The valence-band top is the perfect cell's highest level, moved by r²SCAN's step from its k-point to the true top, and the gap of 4.6 eV is HSE06's by our DFT code.", "As the Fermi level rises through the gap, the defect's charge goes from +1 to 0. (+1/0) isn't settled: at a charge of 0, the study in r²SCAN, with self-interaction taken out, traps its electron, and the hybrid binds it less than that study does, and by under 0.6 eV if at all, on a structure from that study. It isn't known whether the defect can turn negative.", "Counting from the valence-band top, the study from r²SCAN+rVV10's energies, in the same gap, has (+1/0) at 4.14 eV. That study's energy at a charge of 0 isn't plain r²SCAN's, whose self-interaction tends to spread a carrier. The trapped electron's energy is taken from its orbital, as calculated in the same structure without that carrier. Not all of that study's levels are settled.", "At a charge of +1, it has 6 Cl at 3.21 to 3.43 Å and 4 Rb at 3.58 Å.", "With self-interaction taken out, the study in r²SCAN traps an electron 0.44 eV from the conduction-band bottom, at a charge of 0. Methods can differ by half an eV or more on such a carrier, even on one structure.", "These further numbers aren't settled. A state at a charge of 0 isn't counted, since a carrier is bound less than in r²SCAN with its self-interaction taken out. If it is counted, then by HSE06's own states, at +1 and 0, (+1/0) lies 0.07 eV inside the conduction band. The energy of so spread an electron depends on the cell. At its one k-point, the perfect crystal's lowest empty level lies 0.35 eV above the conduction-band bottom, and the electron gains up to 0.08 eV by exchange with itself.", "No starting structure put a second electron into the first one's distortion, so a state with two may lie lower than any here, which would deepen its level or add one.", "HSE06 often makes so wide a gap too narrow, by a few tenths of an eV or, in the widest, by over 2 eV, so levels may lie further from one edge or both than is given, and one just inside the true gap may be missed.", "The remaining notes are on the crystal's structure and ground state.", "Learned potentials relaxed some other structures of this formula and put them higher, and DFT didn't calculate them, so one may still be lower."], "on_the_method": {"known_error": "This sort of defect wasn't checked systematically, but donors' levels deeper than 0.1 eV were 0.3 eV from measured ones on average, and anion vacancies' 0.5 eV."}}, "run_times": {"this_property": ["Our DFT code, r²SCAN single point, 2 runs (7 atoms): 6 s (75 k-points) and 11 s (200 k-points) on 4 vCPUs (AMD EPYC).", "Our DFT code, r²SCAN single point with band energies, 2 runs (7 atoms, 75 k-points): 8 s (bands at 14 k-points) and 11 s (bands at 50 k-points) on 4 vCPUs (AMD EPYC).", "Our DFT code, HSE06 single point with band energies (7 atoms, 32 k-points, bands at 2 k-points): 21 s on 16 vCPUs (AMD EPYC).", "Our DFT code, r²SCAN single point with band energies (7 atoms, 147 k-points, bands at 4 k-points): 11 s on 4 vCPUs (AMD EPYC).", "Our DFT code, r²SCAN DFPT Γ-point phonons, permittivity and Born charges with their ground state (7 atoms, 75 k-points, further k-points of its own for the field's response): 26 s on 16 vCPUs (AMD EPYC).", "pydefect, finite-size charge corrections, 10 runs: 2 to 3 s each on 4 vCPUs (AMD EPYC), summing to 22 s.", "Its runs, timed or not, include those on the perfect crystal, and the semilocal search for the defect's structures."]}}